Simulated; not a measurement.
{"formula": "Sm3TlC", "space_group": "Pm-3m", "property": "surface energy and work function", "of": {"face": "(1 0 0)", "terminations": ["Sm2C, with SmTl at 2.52 Å beneath it as cut", "SmTl, with Sm2C at 2.52 Å beneath it as cut"]}, "method": {"name": "r²SCAN on a slab", "program": "our DFT code", "known_error": "In our r²SCAN tests, work functions were 0.2 eV too low on average and up to 0.7 (37 faces of 16 crystals), and five elements' mean surface energies within 21% of measurement; compounds' are untested."}, "notes": ["The surface stress is rough: in our test on one face of a metal, it went from 0.8 to 1.9 N/m with the mesh and the thickness.", "The cut breaks 15.8 Sm–Sm (3.56 Å), 15.8 Sm–Tl (3.56 Å) and 3.9 Sm–C (2.52 Å) bonds per nm², for the two new faces together.", "The slab's two sides differ, so its energy and stress are their means, and any pair of numbers is in the order of the terminations.", "The slab is bare and stoichiometric. A learned potential (PET-OMat) chose its cut and starting positions, from which r²SCAN relaxed it, with its middle held. A reconstruction may have been missed, and no other thickness was tried.", "The values leave out spin–orbit coupling.", "The remaining notes are on the crystal's structure and ground state.", "Sm is calculated as trivalent, with its 4f electrons held in the core, so their moment and levels are left out. Its PAW file is pslibrary's, regenerated with an added f projector that was set by agreement with VASP.", "The ground state's values with spin–orbit coupling are our DFT code's without it, plus the changes that VASP finds in r²SCAN, since our DFT code can't add it with our PAW files that hold 4f electrons in the core."], "caution": "The crystal's structure or ground state is in some doubt; see the notes after the results.", "structure": {"cell": {"a": 5.039}, "sites": [["Sm", "3c", 0, 0.5, 0.5], ["Tl", "1a", 0, 0, 0], ["C", "1b", 0.5, 0.5, 0.5]], "relaxed_in": "r²SCAN", "starting_structure": "a calculated one from the Materials Project", "slab": {"atoms": 15, "thickness_A": 15.1, "surface_cell": {"a": 5.04, "b": 5.04, "gamma": 90.0}}}, "values": {"mean_surface_energy_J_per_m2": 1.03, "work_function_eV": [3.19, 2.98], "mean_tensile_surface_stress_averaged_over_directions_N_per_m": 0.9, "outer_atoms_move_out_from_slab_middle_A": [{"Sm": 0.05, "C": -0.1}, {"Sm": -0.09, "Tl": -0.42}]}, "ground_state": {"method": "r²SCAN", "program": "our DFT code", "energy_above_hull_meV_per_atom": 0, "magnetic_order_without_4f_moments": "none"}, "notes_on_the_results": {"notes": ["The remaining notes are on the crystal's structure and ground state.", "The ground state's bands, in r²SCAN, touch or overlap only slightly, and that functional can close a real gap."]}, "run_times": {"this_property": ["The learned potential PET-OMat, first guess at the structure, which DFT may not use (5 atoms): 5 s on 4 vCPUs (AMD EPYC).", "The learned potential PET-OMat, screening and relaxations of candidate slabs, 3 runs (at most 112 atoms): from 37 s (1 face) to 2.4 min (7 faces) on 16 vCPUs, summing to 4.0 min.", "Our DFT code, r²SCAN relaxation in a fixed cell, 4 runs (cell with vacuum): from 28 s (15 atoms, 64 k-points, 4 steps) to 4.5 min (50 atoms, 18 k-points, 13 steps) on 16 vCPUs (Intel Xeon), summing to 6.8 min.", "Our DFT code, r²SCAN single point, 4 runs: from 36 s (5 atoms, 1,573 k-points) to 94 s (5 atoms, 1,672 k-points) on 4 vCPUs, summing to 4.9 min.", "Our DFT code, r²SCAN single point, 4 runs: from 37 s (10 atoms, 920 k-points) to 2.5 min (50 atoms, 40 k-points, cell with vacuum) on 16 vCPUs (Intel Xeon), summing to 5.0 min.", "Together these used 4.5 vCPU-hours.", "These runs were for 4 cuts of its faces together."]}}